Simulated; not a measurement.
{"formula": "Ir2CuSn", "space_group": "Fm-3m", "property": "Bader charges", "method": {"name": "r²SCAN, with Bader's analysis of the density", "program": "our DFT code", "known_error": "In our tests on over 100 crystals, our DFT code's and VASP's mean charges of an element differed by 0.01 e in the median, and by about 0.3 e at most, in perchlorates, where our DFT code's match a calculation with all the electrons."}, "notes": ["A Bader charge is not an oxidation state: in a salt it's usually smaller, and in an alloy it also counts how the atoms share the space.", "Our own script averages the atoms' charges, and gives any maximum of the density on a bond between two like atoms of a non-metal or metalloid to those atoms.", "Electrons between the atoms, as in an electride, count as an atom's unless the density has a maximum there.", "The values leave out spin–orbit coupling."], "values": {"mean_charges_e": {"Ir": -0.72, "Cu": 0.34, "Sn": 1.1}, "mean_basin_volumes_Å3": {"Ir": 18.1, "Cu": 10.3, "Sn": 13.0}}, "structure": {"cell": {"a": 6.194}, "sites": [["Ir", "8c", 0.25, 0.25, 0.25], ["Cu", "4a", 0, 0, 0], ["Sn", "4b", 0.5, 0.5, 0.5]], "relaxed_in": "r²SCAN", "starting_structure": "a calculated one from the Alexandria database"}, "ground_state": {"method": "r²SCAN", "program": "our DFT code", "energy_above_hull_meV_per_atom": 97, "magnetic_order": "none"}, "run_times": {"this_property": ["Our DFT code, r²SCAN single point with Bader charges (4 atoms, 15×15×15 k-mesh): 14 s on 4 vCPUs (Intel Xeon)."]}}